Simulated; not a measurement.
{"film": "amorphous In–Ga–Zn oxide (In:Ga:Zn = 1:1:2)", "defect": "one added H", "method": "Plane-wave PAW DFT in VASP 6.6.1, with the potentials In_d, Ga_d_GW, Zn, O and H, at 450 eV, in a periodic amorphous cell of about 72 metal atoms, made self-consistent at the one k-point (¼, ¼, ¼). Each run begins with a rough one in PBEsol, which in a charged cell gives a BRMIX warning, as it starts from neutral atoms. Every run is a single point at a structure that r²SCAN relaxed in our DFT code, in a cell that a learned potential had quenched. A defect's structure is a minimum from a search about one site. It needn't be the lowest there, nor its charge the stable one. The cell has one defect for about 100 O, and a uniform background cancels any charge. Its O are matched to the perfect film's by the least movement, which also names any vacant site, and a distance from the defect is from the nearest of that site and its H. r²SCAN and LAK are meta-GGAs, and HSE06 is a screened hybrid. A shift is a core electron's binding energy, as XPS sees it, less its element's mean in the perfect cell. An initial-state shift has no hole, and is that of the depth of r²SCAN's 1s level, for the metals too. A shift with the hole comes from the cost in total energy of taking an electron from one atom's O 1s, In 3d, Ga 2p or Zn 2p shell and out of the cell, while the valence electrons relax, without spin, and the atoms and the other core electrons are held. That cost less the 1s level's depth is set against its mean over eight O, or two atoms of that metal, drawn at random from the perfect cell, and the difference is added to the initial-state shift. A defect's cell is aligned with the perfect one on the levels of the half of the atoms that lie furthest from the defect. The atoms described are any hydroxyl's O, the nearest metal to any H on metal and, where electrons are trapped, the nearby metal or pair of metals whose spheres gain most s electrons in r²SCAN. Beside an H, those must also match the metals that hold the electrons in our DFT code. If that leaves no O or no metal, the most changed one is added, which is that within 4 Å whose 1s level the defect moves most, up or down. In, Ga and Zn count as bonded to O within 2.65, 2.35 and 2.5 Å, and to H within 2.45, 2.2 and 2.25, and H to O within 1.3.", "film's_making": "The film is modelled by 8 cubic, periodic and stoichiometric cells of 162 atoms, with no surface and no hydrogen of their own. A learned potential cooled each from a melt, at 30 K/ps from 1,900 to 700 K, at no pressure. Most compositions were cooled more slowly, but those like this one then tend to crystallise. r²SCAN relaxed the cells to zero pressure, though a cube keeps a shear stress of about 1 GPa, and aged them: it put a vacancy (neutral, and +2) or a proton at each O, or a hydride beside each metal atom, relaxed, undid that and relaxed again, and kept any form that was over 0.04 eV lower with no O–O or metal–metal bond. A wider search can still find lower ones. A sputtered or ALD film isn't made so, and its structure may differ.", "known_errors": "An initial-state shift can have the wrong sign beside a defect: in our first 450 or so defects, r²SCAN's hole added 0.4 to 1.0 eV at a hydroxyl, and took 0.3 to 1.0 eV from a metal with trapped electrons, 0.2 ± 0.1 from a hydride's metal and 0.1 ± 0.2 from an O beside a vacancy. Beside a charged defect that was alone, with no free carriers, the shifts would be roughly 0.2 eV higher for each positive charge and lower for each negative one, which can be 100% of them, and that isn't added. The few drawn atoms leave the zero of the shifts with a hole unsure by about 0.04 eV, or 8% of a shift of 0.5 eV. In five defects' cells, a cutoff of 600 eV or four k-points moved r²SCAN's shifts by at most 0.01 eV, or 2% of their mean size. Between gases, such shifts were within about 5% of those of PySCF with all electrons, though each metal had only two or three gases. No larger cell was tried, and no second code has repeated a film.", "lab_check": "Against hydroxyls' measured O 1s shifts in eight crystalline hydroxides and oxyhydroxides, r²SCAN's were 14% (0.16 eV) off on average, mostly too small, which passes our bar of 25%. LAK's and HSE06's were 12% off. In amorphous InGaZnO₄, ZnGa₂O₄ and ZnAl₂O₄, seven separations of O 1s from a metal's line, less the same in that metal's own oxide, were 92% (0.23 eV) off in r²SCAN, which misses that bar, though the sources themselves scatter by 0.1 to 0.3 eV. The shifts of metal–metal bonds in GaSe and InSe had the right sign and were 33% too small, but are too few for a test. No shift at a vacancy or a hydride was checked.", "series": "XPS shifts: added H atoms in amorphous In–Ga–Zn oxide (In:Ga:Zn = 1:1:2)", "cell": {"name": "cell 4, site 136", "atoms_with_no_defect": "In18 Ga18 Zn36 O90", "side_Å": 12.73, "film's_density_g/cm³": 5.67}, "charge": "+1", "hydrogen_is": "a hydroxyl", "atoms_within_4_Å_of_the_defect_or_described_below,_by_their_numbers_in_this_cell,_xyz_in_Å": "H 162: 0.00 0.00 0.00; O 152: 0.09 0.74 -0.66; O 101: 0.02 -1.31 1.18; Ga 24: -0.07 -0.11 -2.41; Zn 41: 2.20 1.17 -0.17; Zn 58: -1.37 2.16 -0.41; O 91: 2.51 -0.91 -0.29; O 113: 0.24 -1.84 -1.96; O 114: 1.68 1.30 1.77; Zn 56: 0.63 -0.13 2.69; Ga 35: -1.71 -1.89 1.37; In 2: 1.30 -2.60 -0.15; O 161: -2.88 0.96 -0.03; Zn 70: 0.54 2.90 1.27; O 136: -2.46 -2.24 -0.34; In 9: -3.07 -0.55 -1.40; O 105: -1.85 0.06 -2.91; O 123: -1.44 2.89 1.44; O 147: 1.15 3.49 -0.50; O 106: -2.73 -0.78 2.40; Zn 46: -1.23 -3.09 -1.75; O 95: -0.77 0.90 3.56; In 1: -2.66 1.36 2.28; O 140: 3.10 1.28 -1.91; O 86: 0.80 0.80 -3.70; Zn 40: 3.34 -0.70 -2.03", "atoms": [{"line": "O 1s of atom 152", "is": "a hydroxyl's O", "neighbours_(and_how_many_O_each_metal_has)": "Ga at 1.94 Å (4 O), Zn at 2.05 Å (4 O), Zn at 2.21 Å (5 O); H at 0.998 Å", "from_the_defect_Å": 1.0, "in_the_perfect_film": "Ga at 1.83 Å (4 O), Zn at 1.92 Å (4 O), Zn at 1.95 Å (4 O)", "moved_from_there_Å": 0.14, "initial-state_shift_in_r²SCAN_eV": 1.29, "of_which_the_change_from_the_perfect_film_eV": 1.71, "shift_with_the_hole_eV": {"r²SCAN": 1.79, "LAK": 1.93, "HSE06": 1.84}}, {"line": "Ga 2p of atom 24", "is": "the most changed metal within 4 Å", "neighbours": "O at 1.80, 1.81, 1.86 and 1.94 Å; nearest metal Zn at 3.16 Å", "from_the_defect_Å": 2.41, "in_the_perfect_film": "O at 1.83, 1.83, 1.84 and 1.89 Å; nearest metal Zn at 3.08 Å", "moved_from_there_Å": 0.12, "initial-state_shift_in_r²SCAN_eV": 0.17, "of_which_the_change_from_the_perfect_film_eV": 0.47, "shift_with_the_hole_eV": {"r²SCAN": 0.2, "LAK": 0.2, "HSE06": 0.23}}], "other_atoms_within_4_Å": {"columns": "the atom (and its neighbours), its distance from the defect in Å, its initial-state shift in r²SCAN, and the change in that from the perfect film, in eV", "rows": ["O 101 (InGaZn, was InGaZn2) 1.77 0.24 0.11", "Zn 41 (5 O, was 4 O) 2.49 0.24 0.34", "Zn 58 (4 O) 2.59 0.45 0.44", "O 91 (In2Zn2) 2.69 0.30 0.05", "O 113 (InGaZn) 2.69 -0.16 0.10", "O 114 (GaZn3) 2.77 0.44 0.02", "Zn 56 (4 O) 2.77 0.00 0.03", "Ga 35 (4 O) 2.90 0.33 -0.04", "In 2 (6 O) 2.91 0.05 0.29", "O 161 (In2Zn2) 3.03 0.54 0.09", "Zn 70 (4 O) 3.22 0.33 0.09", "O 136 (InGaZn2) 3.34 0.76 -0.04", "In 9 (4 O) 3.42 0.51 0.04", "O 105 (InGaZn) 3.45 0.47 0.12", "O 123 (In2Zn2) 3.54 0.21 0.11", "O 147 (GaZn2) 3.71 0.32 0.27", "O 106 (In2Ga) 3.72 0.08 -0.01", "Zn 46 (4 O) 3.76 0.04 -0.12", "O 95 (In2Zn2) 3.76 -0.06 0.03", "In 1 (6 O) 3.76 0.12 -0.01", "O 140 (InZn3) 3.86 0.25 0.09", "O 86 (GaZn3) 3.87 -0.04 0.13", "Zn 40 (4 O) 3.96 0.16 -0.03"]}, "initial-state_shifts_in_r²SCAN_of_the_cell's_89_O_other_than_a_hydroxyl's": {"mean_change_from_the_perfect_film_of_the_13_within_4_Å_eV": 0.08, "greatest_eV": {"here": 0.79, "at_the_same_sites_in_the_perfect_film": 0.8}, "number_over_+0.8_eV": {"here": 0, "at_the_same_sites_in_the_perfect_film": 0}}, "rough_addition_to_the_shifts_beside_the_defect_if_it_were_alone,_with_no_background_or_free_carriers,_as_a_point_charge_in_the_film's_calculated_static_permittivity_eV": 0.23, "mean_seconds_for_one_hole_on_16_vCPUs,_with_the_last_two_starting_from_r²SCAN's_orbitals": {"the start in PBEsol": 282, "r²SCAN": 442, "LAK": 438, "HSE06": 2672}, "run_times": ["r²SCAN ground state, with core levels and field gradients, in VASP, 2 runs (162 to 163 atoms): 580 to 636 s each on 16 vCPUs (AMD EPYC, Intel Xeon).", "single points with a core hole in r²SCAN, then LAK, then HSE06, in VASP, 2 runs (163 atoms): 3,426 to 4,244 s each on 16 vCPUs (AMD EPYC, Intel Xeon).", "LAK ground state, with core levels and field gradients, in VASP (163 atoms): 921 s on 16 vCPUs (AMD EPYC).", "HSE06 ground state, with core levels and field gradients, in VASP (163 atoms): 3,777 s on 16 vCPUs (Intel Xeon)."]}